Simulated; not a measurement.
{"formula": "MnWO4", "space_group": "Cmcm", "property": "altermagnetism and spin splitting", "method": {"name": "r²SCAN+U (U = 1.7 eV on Mn and 3 eV on W)", "program": "dft", "known_error": "Its classing of a given order agreed with a second analysis for all 137 antiferromagnets in our tests, so it is as sure as the calculated order and structure."}, "notes": ["The values leave out spin–orbit coupling.", "The remaining notes are on the crystal's structure and ground state.", "In our tests on oxides of divalent Mn or Ni, the gap in r²SCAN with a U was mostly too narrow, by up to 1.8 eV.", "r²SCAN+U can choose the wrong magnetic order, or give one to a crystal that really has none."], "caution": "The crystal's structure or ground state is in some doubt; see the notes after the results.", "values": {"is_altermagnet": false, "largest_spin_moment_within_a_sphere_μB": 4.2, "best_other_order_less_best_altermagnet_meV_per_magnetic_atom": -1.8}, "measured": ["Measured on MnWO4 (P2/c): ordered moment 4.42 μB (for Mn).", "Measured on MnWO4 (wolframite, monoclinic P2/c): ordered moment 4.5 μB (for Mn, 9 K, neutron diffraction).", "Measured on MnWO4 (P2/c): ordered moment 4.6 μB (for Mn, at a low temperature, by neutron powder diffraction, on a polycrystal)."], "structure": {"cell": {"a": 5.882, "b": 8.806, "c": 6.645}, "sites": [["Mn", "4a", 0, 0, 0], ["W", "4c", 0, 0.3553, 0.25], ["O", "8f", 0, 0.2382, 0.036], ["O", "8g", 0.2471, 0.9726, 0.25]], "relaxed_in": "r²SCAN+U (U = 1.7 eV on Mn and 3 eV on W)", "starting_structure": "a calculated one from the Open Quantum Materials Database"}, "ground_state": {"method": "r²SCAN+U", "program": "dft", "energy_above_hull_meV_per_atom": 74, "magnetic_order": "antiferromagnetic"}, "notes_on_the_results": {"notes": ["In the calculated order, spins are opposed in all of the Mn–Mn pairs at 3.32 Å. The real crystal's pattern can be another.", "It isn't an altermagnet, since a translation takes one spin's atoms to the other's, which makes the two spins' bands the same at every k-point. Of the orders that were searched, the best altermagnet lies 1.8 meV per Mn higher. That compares the best order of each sort on the structure and k-points of the search's rougher runs, and so leaves out what each gains by relaxing.", "The remaining notes are on the crystal's structure and ground state.", "The crystal lies 74 meV per atom above another structure of this formula, a measured one (COD 9013908) in space group P2/c."]}}